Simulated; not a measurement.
{"formula": "YAgZn17", "space_group": "R3m", "property": "Bader charges", "method": {"name": "r²SCAN, with Bader's analysis of the density", "program": "our DFT code", "known_error": "In our tests on over 100 crystals, our DFT code's and VASP's mean charges of an element differed by 0.01 e in the median, and by about 0.3 e at most, in perchlorates, where our DFT code's match a calculation with all the electrons."}, "notes": ["Sites are numbered by element in the order of the structure's list, and are given only where an element's atoms differ by 0.05 e or more.", "A Bader charge is not an oxidation state: in a salt it's usually smaller, and in an alloy it also counts how the atoms share the space.", "Our own script averages the atoms' charges, and gives any maximum of the density on a bond between two like atoms of a non-metal or metalloid to those atoms.", "Electrons between the atoms, as in an electride, count as an atom's unless the density has a maximum there."], "structure": {"cell": {"a": 8.795, "c": 13.113}, "sites": [["Y", "3a", 0, 0, 0.0002], ["Ag", "3a", 0, 0, 0.2536], ["Zn", "3a", 0, 0, 0.565], ["Zn", "3a", 0, 0, 0.763], ["Zn", "9b", 0.1655, 0.8345, 0.1523], ["Zn", "9b", 0.168, 0.832, 0.8416], ["Zn", "9b", 0.1695, 0.8305, 0.5047], ["Zn", "18c", 0.03, 0.3528, 0.3333]], "relaxed_in": "r²SCAN", "starting_structure": "a calculated one from the Alexandria database"}, "values": {"mean_charges_e": {"Y": 1.61, "Ag": -0.19, "Zn": -0.08}, "charges_of_unlike_sites_e": {"Zn1": 0.05, "Zn2": -0.1, "Zn3": -0.09, "Zn4": -0.08, "Zn5": -0.15, "Zn6": -0.07}, "mean_basin_volumes_Å3": {"Y": 16.0, "Ag": 20.9, "Zn": 15.1}}, "ground_state": {"method": "r²SCAN", "program": "our DFT code", "energy_above_hull_meV_per_atom": 34, "magnetic_order": "none"}, "run_times": {"this_property": ["Our DFT code, r²SCAN single point with Bader charges (19 atoms, 400 k-points): 20 s on 16 vCPUs (AMD EPYC)."]}}